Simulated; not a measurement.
{"material": "amorphous Si₈₅Al₁₅ oxide", "family": "silicate glasses and oxynitrides", "design": {"base": "Si", "second": "Al", "second_percent": 15, "third": null, "third_percent": 0, "fourth": null, "fourth_percent": 0, "nitrogen": 0}, "nominal_atomic_percent": {"Al": 5.13, "O": 65.81, "Si": 29.06}, "method": "One cell of this glass, which learned potentials quenched from the melt and DFT then relaxed. One cell's values scatter about the glass's. Springs kept the hot anions from pairing. So fast a quench leaves more disorder than a real glass has, and the composition may really crystallise or unmix. VASP then calculated the cells in r²SCAN+rVV10 at one k-point, without spin. A learned potential proposes how the ions follow a strain or a field, and directions in which it slides are pinned. That can leave one cell's modulus a fifth too high. The moduli are Voigt's averages, an upper bound. Neighbours are counted within 1.32 times the cation's usual distance to its three nearest anions, and their means are over the cations. The mean bond length averages each kind of bond's median. The formation energy is from the elements' crystals and molecules, with no correction. The electrons' responses are plain r²SCAN's. The spectrum is of independent electrons on a finer mesh, with the empty bands raised by HSE06's shift. Tauc's line is fitted where α is 30,000 to 200,000 per cm, and no gap is given where it ends well below the cells' lowest transitions. The index is at 633 nm, from ε∞ in a finite field, with that spectrum's dispersion.", "check_against_measurements": {"summary": "Against measurements on dense films and bulk glasses of oxides and oxynitrides, this method's mean error, and its root-mean-square error in a change, were: density 1% low and 5% (45 cases); Young's modulus 18% low and 21% (29 cases); index 1% high and 3% (34 cases); dielectric constant κ 3% low and 37% (76 cases); Tauc gap 13% low and 23% (31 cases, and 1 with no value). Over amorphous materials of all sorts, they were 1% high and 2% for 50 bond lengths, and 1% high and 13% for 53 coordination numbers. No formation energy or thermal conductivity was compared.", "properties": {"density": {"bar": "met", "least_change_taken_as_resolved": "12%"}, "Young's modulus": {"bar": "missed, with an error in a change of 21% (23% among films), against a bar of 11% and 64% for predicting no change", "least_change_taken_as_resolved": "26%"}, "refractive index": {"bar": "missed, with an error in a change of 4.1% among films, against a bar of 3.5% and 19% for predicting no change", "least_change_taken_as_resolved": "7%"}, "dielectric constant κ": {"bar": "missed, with an error in a change of 37% (45% among films), against a bar of 15% and 90% for predicting no change", "least_change_taken_as_resolved": "57%"}, "Tauc gap": {"bar": "missed, with an error in a change of 23%, against a bar of 9% and 39% for predicting no change", "least_change_taken_as_resolved": "26%"}, "mean bond length": {"bar": "missed, with an error in a change of 2.7% among films, against a bar of 2% and 22% for predicting no change", "least_change_taken_as_resolved": "4%"}, "mean coordination number": {"bar": "missed, with an error in a change of 13% (15% among films), against a bar of 10% and 69% for predicting no change", "least_change_taken_as_resolved": "17%"}}}, "atoms_in_the_cell": {"Al": 4, "O": 64, "Si": 29}, "density_g_per_cm3": 2.416, "youngs_modulus_gpa": 86.097, "mean_coordination": 4.03, "mean_bond_length_angstrom": 1.629, "formation_energy_ev_per_atom": -2.994, "bulk_modulus_gpa": 49.086, "shear_modulus_gpa": 35.646, "failures": [], "structure_from_the_learned_potential": {"cubic_cell_side_angstrom": 11.058, "positions_angstrom": {"Al": [[9.762, 3.724, 10.384], [2.931, 2.748, 7.457], [0.583, 9.086, 10.068], [5.842, 10.809, 9.685]], "O": [[0.734, 1.759, 0.04], [5.643, 5.845, 7.879], [4.456, 5.071, 1.37], [2.593, 1.328, 6.549], [10.109, 9.871, 10.261], [8.991, 0.711, 6.623], [4.735, 9.879, 0.04], [1.181, 6.941, 6.396], [6.894, 3.497, 9.242], [3.061, 4.066, 6.337], [2.124, 10.863, 4.411], [8.142, 5.165, 7.573], [0.389, 10.845, 6.35], [3.898, 5.965, 9.896], [0.568, 4.299, 10.693], [6.712, 1.034, 8.36], [5.326, 1.522, 10.369], [6.365, 9.948, 3.57], [2.122, 6.06, 0.827], [5.206, 9.348, 5.963], [0.421, 9.533, 2.801], [10.003, 0.224, 1.574], [4.805, 10.289, 8.427], [0.155, 2.24, 2.567], [1.778, 2.846, 8.801], [6.537, 4.751, 2.875], [4.318, 4.028, 3.897], [0.024, 7.083, 10.725], [3.001, 9.666, 2.213], [4.239, 7.559, 0.909], [8.619, 7.829, 9.918], [9.974, 8.209, 6.483], [7.338, 10.193, 10.302], [2.758, 9.786, 6.76], [8.79, 9.157, 2.642], [2.225, 8.264, 4.285], [10.76, 5.524, 1.802], [9.787, 10.976, 4.226], [7.862, 9.45, 5.542], [7.567, 2.815, 6.813], [3.088, 3.103, 11.047], [8.77, 5.818, 3.562], [0.066, 6.881, 4.011], [2.009, 9.679, 10.835], [3.36, 0.743, 0.857], [8.506, 9.677, 8.102], [5.095, 2.672, 1.714], [10.384, 6.453, 8.333], [5.786, 7.726, 9.878], [9.438, 2.642, 0.608], [9.166, 5.337, 10.478], [4.528, 2.702, 8.169], [6.815, 7.407, 3.516], [2.405, 5.693, 4.389], [6.494, 0.578, 5.718], [7.416, 7.546, 7.116], [10.727, 4.306, 4.139], [6.745, 5.617, 5.384], [4.032, 7.853, 7.903], [1.979, 3.084, 4.126], [0.787, 8.574, 8.453], [9.461, 3.168, 8.776], [10.825, 2.054, 5.235], [6.677, 8.561, 1.261]], "Si": [[8.104, 3.663, 8.108], [10.336, 5.644, 3.37], [7.199, 5.872, 3.845], [10.009, 10.23, 2.814], [5.093, 4.122, 2.504], [8.651, 9.463, 9.714], [7.209, 8.788, 2.769], [1.482, 6.935, 4.806], [1.928, 9.594, 3.429], [6.948, 6.033, 6.933], [2.954, 4.211, 4.768], [0.598, 5.762, 0.51], [5.814, 2.35, 8.953], [4.83, 6.837, 8.859], [7.475, 1.206, 6.833], [4.21, 2.049, 0.521], [4.211, 9.351, 7.277], [1.997, 11.021, 6.049], [10.581, 1.687, 1.191], [3.685, 6.111, 0.452], [10.258, 0.597, 5.619], [3.185, 10.205, 0.711], [0.105, 7.576, 7.414], [9.694, 6.658, 9.782], [1.604, 2.928, 10.359], [6.413, 10.087, 5.193], [0.399, 2.885, 4.013], [8.485, 8.707, 6.82], [5.461, 8.385, 0.261]]}}, "structure_relaxed_by_dft": {"cubic_cell_side_angstrom": 11.018, "positions_angstrom": {"Al": [[9.71, 3.714, 10.365], [2.908, 2.767, 7.431], [0.579, 9.009, 10.054], [5.822, 10.783, 9.648]], "O": [[0.711, 1.753, 0.027], [5.611, 5.793, 7.848], [4.439, 5.039, 1.373], [2.576, 1.342, 6.536], [10.086, 9.837, 10.226], [8.948, 0.722, 6.597], [4.732, 9.845, 0.036], [1.19, 6.888, 6.375], [6.873, 3.494, 9.221], [3.039, 4.086, 6.319], [2.104, 10.852, 4.397], [8.123, 5.162, 7.555], [0.38, 10.799, 6.346], [3.866, 5.936, 9.866], [0.552, 4.292, 10.659], [6.675, 1.037, 8.325], [5.29, 1.518, 10.324], [6.348, 9.925, 3.526], [2.109, 6.045, 0.843], [5.181, 9.303, 5.919], [0.44, 9.492, 2.78], [9.956, 0.209, 1.567], [4.803, 10.239, 8.39], [0.164, 2.222, 2.555], [1.755, 2.862, 8.759], [6.542, 4.72, 2.847], [4.336, 4.003, 3.901], [0.017, 7.085, 10.692], [3.026, 9.634, 2.224], [4.232, 7.534, 0.909], [8.576, 7.81, 9.862], [9.935, 8.162, 6.465], [7.316, 10.178, 10.273], [2.744, 9.757, 6.739], [8.777, 9.088, 2.635], [2.241, 8.254, 4.298], [10.703, 5.509, 1.796], [9.758, 10.924, 4.214], [7.834, 9.416, 5.506], [7.523, 2.822, 6.784], [3.064, 3.101, 11.015], [8.743, 5.822, 3.569], [0.084, 6.875, 3.991], [2.012, 9.594, 10.808], [3.329, 0.733, 0.838], [8.464, 9.662, 8.065], [5.083, 2.641, 1.712], [10.359, 6.404, 8.31], [5.77, 7.682, 9.826], [9.38, 2.636, 0.627], [9.119, 5.326, 10.455], [4.501, 2.716, 8.14], [6.767, 7.379, 3.506], [2.419, 5.682, 4.337], [6.455, 0.583, 5.685], [7.364, 7.528, 7.092], [10.701, 4.298, 4.13], [6.713, 5.58, 5.364], [4.01, 7.807, 7.854], [1.989, 3.073, 4.104], [0.788, 8.532, 8.429], [9.433, 3.154, 8.754], [10.795, 2.045, 5.221], [6.681, 8.513, 1.236]], "Si": [[8.081, 3.657, 8.081], [10.303, 5.637, 3.366], [7.17, 5.849, 3.831], [9.982, 10.175, 2.805], [5.094, 4.091, 2.497], [8.624, 9.449, 9.677], [7.189, 8.746, 2.751], [1.499, 6.914, 4.787], [1.939, 9.571, 3.425], [6.915, 6.008, 6.909], [2.96, 4.204, 4.745], [0.587, 5.753, 0.513], [5.784, 2.356, 8.921], [4.8, 6.794, 8.82], [7.433, 1.211, 6.802], [4.184, 2.037, 0.518], [4.196, 9.309, 7.241], [1.983, 10.994, 6.037], [10.528, 1.673, 1.188], [3.67, 6.087, 0.464], [10.218, 0.592, 5.604], [3.183, 10.149, 0.711], [0.114, 7.53, 7.39], [9.647, 6.637, 9.743], [1.584, 2.925, 10.317], [6.384, 10.054, 5.152], [0.408, 2.873, 3.998], [8.447, 8.677, 6.792], [5.457, 8.349, 0.247]]}}, "run_times": ["melt and quench on the learned potential PET-MAD-S 1.6 (with VASP's single points, to correct its pressure), 4 runs (97 to 102 atoms): 5,007 to 5,556 s each on 4 vCPUs (AMD EPYC).", "r²SCAN+rVV10 relaxation in VASP, 6 runs (97 to 102 atoms): 191 to 400 s each on 16 vCPUs (AMD EPYC, Intel Xeon).", "r²SCAN response to a field in VASP, 4 runs (97 to 102 atoms): 709 to 927 s each on 16 vCPUs (AMD EPYC, Intel Xeon).", "r²SCAN+rVV10 force constants in VASP, 4 runs (97 to 102 atoms): 413 to 784 s each on 16 vCPUs (AMD EPYC, Intel Xeon).", "r²SCAN+rVV10 elastic constants in VASP, 6 runs (97 to 102 atoms): 454 to 1,148 s each on 16 vCPUs (AMD EPYC, Intel Xeon).", "HSE06 levels in VASP, 4 runs (97 to 102 atoms): 81 to 132 s each on 16 vCPUs (AMD EPYC, Intel Xeon).", "r²SCAN optical spectrum in VASP, 4 runs (97 to 102 atoms): 403 to 768 s each on 16 vCPUs (AMD EPYC, Intel Xeon).", "r²SCAN response to a field in VASP (again, by damped steps, as the Born charges had missed their sum rule) (97 atoms): 1,264 s on 16 vCPUs (AMD EPYC).", "melt and quench on the learned potential PET-MAD-S 1.6, 2 runs (102 atoms): 7,763 to 7,839 s each on 4 vCPUs (AMD EPYC)."]}